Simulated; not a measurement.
{"formula": "MoSe2", "space_group": "P6_3/mmc", "property": "band gap", "method": {"name": "HSE06, without phonons or spin–orbit coupling, but for the values that name the coupling", "program": "dft", "known_error": "In our tests on 150 semiconductors to which it gave 1 to 4 eV, HSE06 missed the measured gap by 0.3 eV on average, and was up to about 1 eV too narrow in ionic ones."}, "notes": ["HSE06's band edges were sought on its k-mesh, at points where the ground state's bands lie at or near their edges, and where its own levels pointed to a narrower gap. So a place that symmetry doesn't fix is usually taken from those bands, and is only rough.", "Coordinates of k are in the reciprocal axes of the conventional cell.", "The remaining notes are on the crystal's structure and ground state.", "A real form can lie above another if it is made at high pressure or temperature. DFT can also misrank two forms, as r²SCAN puts rutile above anatase, and hcp Co above bcc."], "caution": "The crystal's structure or ground state is in some doubt; see the notes after the results.", "structure": {"cell": {"a": 3.309, "c": 13.226}, "sites": [["Mo", "2b", 0, 0, 0.25], ["Se", "4f", "1/3", "2/3", 0.1248]], "relaxed_in": "r²SCAN+rVV10", "starting_structure": "a calculated one from the Materials Project"}, "values": {"band_gap_eV": 1.48, "gap_type": "indirect", "valence_top_at": "Γ", "conduction_bottom_at": "near k = (0.19, 0.19, 0)", "least_direct_gap_eV": 1.87, "least_direct_gap_at": "K", "band_gap_with_spin_orbit_eV": 1.47}, "measured": ["Measured: band gap 1.1 eV (2H, indirect, bulk).", "Measured: band gap 1.1 eV (n-type).", "Measured: band gap 1.1 eV (layer-type).", "Measured: smallest direct gap 1.6 eV (2H).", "Measured: smallest direct gap 1.57 eV (300 K, A exciton transition energy, exciton binding not added).", "Measured: smallest direct gap 1.47 eV (single crystal, optical absorption)."], "ground_state": {"method": "r²SCAN+rVV10", "program": "dft", "energy_above_hull_meV_per_atom": 6, "band_gap_eV": 1.06, "magnetic_order": "none"}, "notes_on_the_results": {"notes": ["The gap with spin–orbit coupling is HSE06's, less the 0.01 eV that the coupling takes from the gap in r²SCAN on this structure.", "The remaining notes are on the crystal's structure and ground state.", "The crystal lies 6 meV per atom above another structure of this formula, one from the Materials Project in space group R3m."]}, "run_times": {"this_property": ["HSE06 single point with band energies (6 atoms, 128 k-points, bands at 3 k-points): 31 s on 16 vCPUs (AMD EPYC).", "r²SCAN single point, 2 runs (6 atoms): 2 s (98 k-points) and 4 s (363 k-points) on 4 vCPUs (AMD EPYC).", "r²SCAN single point with band energies, 3 runs (6 atoms, 98 k-points): from 3 s (bands at 9 k-points) to 11 s (bands at 70 k-points) on 4 vCPUs, summing to 20 s.", "r²SCAN+SOC single point with band energies (6 atoms, 98 k-points, with a search for the band edges): 35 s on 16 vCPUs (Intel Xeon).", "Together these used 19 vCPU-minutes.", "Of these, the runs added for a study of the band edges with spin–orbit coupling used 11 vCPU-minutes."]}}